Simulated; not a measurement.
{"material": "amorphous SiO₂/largely crystalline HfO₂ with an oxide layer of 75% Sc and 25% Nb", "family": "dipole layers between amorphous silica and largely crystalline hafnia", "design": {"dopant": "Sc", "codopant": "Nb", "share": 25}, "added_cations_1e14_per_cm2": {"Nb": 1.81, "Sc": 5.44}, "method": "Learned potentials made this structure. NEP89 quenched the two films, and PET-MAD relaxed them, and then, with every mass set to 25 u, melted the middle of the stack at 5000 K, held it at 3200 K for 4.5 ps, cooled it to 1400 K in 9 ps and then to 100 K, and relaxed it. r²SCAN at 500 eV (PAW, Γ point, dipole correction) then relaxed it for up to 12 steps, towards 0.12 eV/Å. Atoms tagged 0 stayed where the potentials put them, and those tagged 2 moved as one body. The undoped stacks' and crystalline oxides' values were calculated beforehand in the DFT code, with the same PAW files. A threshold shift is the vacuum step of a blank, which is the same stack with a layer of HfO₂, less this stack's.", "check_against_measurements": "This method missed its check: for six elements, differences between mean shifts were 0.32 V off, where 0.25 was allowed and predicting no change gives 0.44. That supports a large change's direction, and not its size. The other quantities are unchecked. No measured shift was compared for Nb. Measured with Sc alone, in other stacks: −0.05 V for a whole film of its oxide, with fixed charge taken out (Adachi et al., ECS Transactions 11(4), 157, 2007).", "limits": "There is no silicon channel, gate metal or fixed charge, and the layer was put at the interface by hand. The potentials have no explicit long-range electrostatics. PET-MAD's energies favour large dipoles more than r²SCAN's do, so it probably exaggerates differences between layers. The slab's free faces can set its gap. The melt's height is fixed by an assumed volume for each oxide, which the added thickness mostly repeats.", "note": "This is one small glass. Its step scatters from glass to glass by 0.6 to 1.2 V, depending on the layer, so only the mean of many is a prediction. A state's shares are as the DFT code divides it among the atoms, and another division would give other shares.", "zero_of_the_shifts": "The blank only adds HfO₂ to HfO₂, which should shift nothing, yet its vacuum step lies 0.26 ± 0.05 V from that of the stack with no layer, for an unknown cause. So the zero of these shifts is unsure by about that much, and those from the blank were mostly more negative than the measured ones. This layer's mean shift is negative from the blank and positive from the stack with no layer, so the calculation doesn't show which way it moves a threshold.", "threshold_shift_of_all_cells_V": {"mean": -0.209, "standard_error": 0.058, "cells": 128, "mean_from_the_stack_with_no_layer": 0.055}, "r2SCAN": {"vacuum_step_hafnia_less_silica_eV": -1.543, "slab_gap_eV": 3.407, "highest_filled_state_shares": {"O": 0.94, "Si": 0.01, "Hf": 0.01, "Nb": 0.0, "Sc": 0.04}, "lowest_empty_state_shares": {"O": 0.32, "Si": 0.0, "Hf": 0.09, "Nb": 0.57, "Sc": 0.02}, "threshold_shift_V": 0.254, "largest_force_left_eV_per_angstrom": 0.072, "dopants": {"Nb": {"effective_coordination_number": 4.79, "oxygen_bond_angstrom": 1.96, "share_of_its_oxygens_on_Si": 0.0, "share_of_its_oxygens_on_Hf": 0.83}, "Sc": {"effective_coordination_number": 3.92, "oxygen_bond_angstrom": 2.011, "share_of_its_oxygens_on_Si": 0.45, "share_of_its_oxygens_on_Hf": 0.4}}, "Si_O_Si_bridges": 42, "oxygens_on_one_Si": 12, "O_O_bonds": 0}, "structure_from_the_learned_potentials": {"cell_angstrom": [10.5, 10.5, 29.0], "elements": "O O O Si O Si Si Si Si O O O Si O O Si O O Si O Si O O Si O Si O Si O Si O O O O O Si O O Si O Si O O O O O O Si O O O O O O O Si O Si Si Si Si O Si O O O O O Si O O O O Hf O Hf Hf O O O O O O O O O Hf Hf O O O Hf O Hf O O O O Hf O Hf O O O Hf O Hf Hf O O O O Hf Hf Hf O Hf Hf O Hf O O O Hf Hf Hf O O O Hf O Hf O O O O O O O O Hf O O O O Nb O O Sc O Sc O O O O O O O O Sc O O Sc Sc Nb Sc", "tags": "1010011110010111110000110000100011111101010100100001000111101011010101002212212212222111212111222221221121112122122111121111221212211121211112221111111111111111111111", "positions_angstrom": [[2.693, 4.157, 10.375], [8.64, 5.703, 7.597], [2.11, 9.73, 9.193], [5.654, 4.928, 6.787], [6.681, 10.021, 8.897], [5.858, 0.868, 9.218], [9.051, 4.173, 14.234], [2.328, 6.83, 12.085], [1.486, 4.709, 9.312], [6.353, 4.644, 8.234], [8.553, 8.902, 7.479], [9.628, 4.283, 12.718], [1.719, 0.686, 8.578], [6.766, 0.705, 14.385], [9.78, 7.184, 14.389], [7.812, 0.335, 11.058], [4.364, 8.369, 10.087], [8.528, 1.126, 12.32], [2.967, 1.622, 6.009], [2.766, 3.223, 5.698], [8.082, 9.222, 8.976], [2.188, 3.916, 8.067], [7.964, 7.731, 9.652], [2.41, 2.65, 10.968], [8.873, 7.211, 5.45], [7.969, 4.474, 8.444], [9.904, 9.843, 5.438], [2.728, 4.519, 6.652], [1.578, 5.374, 12.392], [0.227, 0.651, 5.979], [0.451, 7.987, 6.82], [4.494, 1.259, 5.516], [6.65, 2.932, 12.815], [8.93, 10.235, 9.972], [8.214, 5.029, 9.973], [2.868, 8.298, 9.467], [1.656, 1.756, 9.802], [9.377, 6.876, 11.741], [8.563, 2.838, 6.056], [1.183, 2.78, 12.089], [8.208, 5.837, 6.026], [6.927, 1.519, 10.287], [2.876, 1.287, 7.603], [3.711, 2.117, 11.776], [8.455, 3.114, 7.67], [5.592, 3.574, 5.922], [3.892, 6.936, 12.447], [9.53, 8.482, 6.266], [0.432, 0.506, 7.595], [6.58, 5.996, 5.979], [1.726, 0.815, 5.317], [1.314, 7.731, 12.98], [4.114, 5.325, 6.913], [0.811, 6.047, 8.606], [7.326, 1.817, 5.641], [10.176, 7.802, 12.892], [4.512, 0.528, 10.084], [3.821, 0.447, 11.645], [8.115, 6.514, 10.726], [1.43, 6.865, 7.354], [7.558, 1.817, 13.517], [1.761, 5.754, 6.203], [0.499, 4.272, 11.895], [0.225, 4.344, 10.286], [8.563, 4.352, 5.37], [6.697, 6.436, 11.578], [5.712, 1.647, 7.754], [2.083, 7.307, 10.533], [5.797, 2.002, 6.184], [9.826, 9.333, 12.72], [2.737, 7.598, 7.984], [9.898, 2.016, 5.675], [8.1, 3.17, 21.87], [9.574, 10.169, 23.254], [4.248, 1.558, 19.675], [9.576, 3.169, 23.254], [1.736, 8.419, 22.151], [1.391, 8.377, 20.059], [0.37, 4.917, 23.622], [2.85, 6.669, 21.867], [0.494, 1.121, 14.347], [5.571, 6.671, 21.673], [8.429, 1.42, 23.683], [3.177, 4.919, 23.681], [8.098, 6.672, 21.871], [4.099, 4.963, 19.716], [5.354, 3.271, 19.512], [5.836, 9.5, 14.843], [0.369, 8.42, 23.625], [6.35, 7.956, 13.789], [5.57, 10.169, 21.673], [5.485, 10.351, 19.431], [4.04, 3.389, 17.732], [0.136, 6.836, 19.537], [0.323, 3.168, 21.666], [5.618, 1.418, 23.63], [2.852, 3.169, 21.866], [8.429, 8.421, 23.683], [4.324, 3.168, 23.257], [4.384, 0.076, 17.657], [6.987, 1.42, 22.158], [3.176, 1.42, 23.68], [8.48, 6.465, 16.833], [9.685, 8.734, 18.705], [6.988, 4.92, 22.157], [6.772, 1.574, 20.025], [5.025, 6.846, 19.574], [7.789, 8.192, 18.103], [0.32, 10.168, 21.667], [9.112, 3.639, 18.74], [0.321, 6.67, 21.668], [8.43, 4.922, 23.682], [5.46, 8.182, 11.774], [6.985, 8.42, 22.16], [1.739, 4.917, 22.151], [4.272, 8.761, 15.878], [0.463, 10.112, 19.503], [2.931, 1.474, 18.037], [7.235, 10.395, 18.18], [4.32, 10.168, 23.257], [8.73, 6.465, 19.357], [1.42, 3.099, 18.048], [1.26, 4.923, 20.009], [7.775, 5.086, 18.261], [1.738, 1.419, 22.15], [9.574, 6.67, 23.254], [6.707, 8.465, 19.903], [5.618, 4.918, 23.627], [1.838, 10.185, 18.005], [4.321, 6.668, 23.257], [5.573, 3.168, 21.672], [2.563, 4.944, 18.232], [9.317, 1.53, 16.946], [6.294, 6.622, 18.078], [3.176, 8.419, 23.679], [4.212, 8.721, 19.346], [0.369, 1.42, 23.622], [6.791, 3.133, 17.919], [6.706, 4.834, 20.007], [1.566, 1.384, 19.983], [0.246, 3.005, 19.624], [2.848, 10.169, 21.867], [8.098, 10.17, 21.87], [5.617, 8.419, 23.632], [2.394, 5.023, 16.156], [8.101, 1.637, 18.288], [3.452, 6.819, 18.098], [6.942, 9.566, 11.522], [0.42, 2.262, 15.789], [8.596, 2.629, 14.502], [3.66, 3.59, 15.66], [0.732, 6.01, 17.853], [4.661, 9.984, 12.693], [7.739, 5.153, 14.303], [9.536, 1.201, 19.566], [7.193, 8.708, 16.162], [2.519, 1.932, 16.061], [2.27, 0.035, 11.834], [4.793, 4.403, 14.38], [6.058, 4.747, 13.042], [10.267, 4.36, 15.304], [1.746, 7.998, 16.438], [7.886, 7.095, 15.018], [0.749, 6.258, 15.874], [3.169, 8.667, 17.363], [0.441, 0.464, 12.585]]}, "structure_after_r2SCAN": {"cell_angstrom": [10.5, 10.5, 29.0], "elements": "O O O Si O Si Si Si Si O O O Si O O Si O O Si O Si O O Si O Si O Si O Si O O O O O Si O O Si O Si O O O O O O Si O O O O O O O Si O Si Si Si Si O Si O O O O O Si O O O O Hf O Hf Hf O O O O O O O O O Hf Hf O O O Hf O Hf O O O O Hf O Hf O O O Hf O Hf Hf O O O O Hf Hf Hf O Hf Hf O Hf O O O Hf Hf Hf O O O Hf O Hf O O O O O O O O Hf O O O O Nb O O Sc O Sc O O O O O O O O Sc O O Sc Sc Nb Sc", "tags": "1010011110010111110000110000100011111101010100100001000111101011010101002212212212222111212111222221221121112122122111121111221212211121211112221111111111111111111111", "positions_angstrom": [[2.651, 4.222, 10.356], [8.64, 5.703, 7.597], [2.079, 9.748, 9.199], [5.654, 4.928, 6.787], [6.681, 10.021, 8.897], [5.86, 0.873, 9.194], [8.882, 4.544, 14.041], [2.252, 6.88, 12.072], [1.456, 4.7, 9.274], [6.353, 4.644, 8.234], [8.553, 8.902, 7.479], [9.513, 4.45, 12.54], [1.719, 0.686, 8.578], [6.576, 1.086, 14.156], [9.507, 7.624, 14.209], [7.824, 0.385, 11.037], [4.317, 8.409, 10.045], [8.49, 1.288, 12.256], [2.967, 1.622, 6.009], [2.766, 3.223, 5.698], [8.082, 9.222, 8.976], [2.188, 3.916, 8.067], [7.911, 7.74, 9.607], [2.365, 2.714, 10.933], [8.873, 7.211, 5.45], [7.969, 4.474, 8.444], [9.904, 9.843, 5.438], [2.728, 4.519, 6.652], [1.522, 5.411, 12.291], [0.227, 0.651, 5.979], [0.451, 7.987, 6.82], [4.494, 1.259, 5.516], [6.651, 3.254, 12.55], [8.915, 10.271, 9.937], [8.183, 5.052, 9.974], [2.822, 8.324, 9.453], [1.632, 1.79, 9.781], [9.353, 6.96, 11.634], [8.563, 2.838, 6.056], [1.129, 2.855, 12.061], [8.208, 5.837, 6.026], [6.909, 1.538, 10.259], [2.876, 1.287, 7.603], [3.693, 2.219, 11.707], [8.455, 3.114, 7.67], [5.592, 3.574, 5.922], [3.826, 6.97, 12.39], [9.53, 8.482, 6.266], [0.432, 0.506, 7.595], [6.58, 5.996, 5.979], [1.726, 0.815, 5.317], [1.197, 7.686, 13.054], [4.114, 5.325, 6.913], [0.811, 6.047, 8.606], [7.326, 1.817, 5.641], [10.092, 7.981, 12.713], [4.488, 0.569, 10.034], [3.77, 0.562, 11.558], [8.074, 6.542, 10.678], [1.43, 6.865, 7.354], [7.478, 2.125, 13.321], [1.761, 5.754, 6.203], [0.415, 4.336, 11.806], [0.175, 4.293, 10.192], [8.563, 4.352, 5.37], [6.65, 6.554, 11.522], [5.712, 1.647, 7.754], [1.981, 7.435, 10.558], [5.797, 2.002, 6.184], [9.925, 9.493, 12.337], [2.737, 7.598, 7.984], [9.898, 2.016, 5.675], [7.52, 3.926, 21.6], [8.993, 10.925, 22.984], [3.718, 2.269, 19.478], [8.995, 3.925, 22.985], [1.156, 9.175, 21.881], [0.843, 9.124, 19.795], [-0.211, 5.673, 23.352], [2.269, 7.425, 21.597], [0.186, 1.24, 14.312], [4.99, 7.427, 21.403], [7.848, 2.176, 23.413], [2.597, 5.675, 23.411], [7.518, 7.428, 21.601], [3.563, 5.687, 19.464], [4.819, 3.977, 19.257], [5.573, 9.907, 14.575], [-0.212, 9.176, 23.355], [5.999, 8.155, 13.727], [4.989, 10.925, 21.404], [4.96, 11.057, 19.178], [3.542, 4.057, 17.536], [-0.361, 7.552, 19.228], [-0.258, 3.924, 21.397], [5.037, 2.175, 23.36], [2.271, 3.925, 21.596], [7.848, 9.177, 23.413], [3.743, 3.924, 22.987], [3.836, 0.803, 17.448], [6.406, 2.176, 21.888], [2.596, 2.176, 23.41], [8.005, 6.964, 16.625], [9.181, 9.43, 18.415], [6.408, 5.676, 21.887], [6.242, 2.297, 19.762], [4.516, 7.561, 19.305], [7.303, 8.85, 17.855], [-0.26, 10.924, 21.398], [8.581, 4.314, 18.47], [-0.26, 7.426, 21.398], [7.849, 5.678, 23.412], [5.428, 8.267, 11.71], [6.404, 9.177, 21.89], [1.158, 5.674, 21.881], [4.037, 9.44, 15.746], [-0.092, 10.833, 19.216], [2.389, 2.19, 17.874], [6.691, 11.081, 17.912], [3.74, 10.925, 22.988], [8.234, 7.163, 19.1], [0.93, 3.845, 17.806], [0.704, 5.672, 19.729], [7.242, 5.745, 18.026], [1.157, 2.176, 21.881], [8.994, 7.426, 22.984], [6.174, 9.19, 19.647], [5.038, 5.675, 23.357], [1.296, 10.904, 17.74], [3.741, 7.424, 22.987], [4.992, 3.924, 21.403], [2.086, 5.67, 17.97], [8.872, 2.093, 16.806], [5.792, 7.34, 17.811], [2.596, 9.175, 23.409], [3.688, 9.447, 19.119], [-0.212, 2.176, 23.352], [6.267, 3.815, 17.666], [6.14, 5.582, 19.755], [1.019, 2.116, 19.707], [-0.28, 3.747, 19.35], [2.268, 10.926, 21.597], [7.517, 10.926, 21.6], [5.036, 9.175, 23.362], [2.144, 5.754, 15.901], [7.584, 2.316, 18.064], [2.967, 7.566, 17.856], [6.959, 9.624, 11.555], [-0.022, 2.62, 15.548], [8.481, 2.971, 14.337], [3.246, 4.158, 15.476], [0.331, 6.801, 17.52], [4.621, 10.125, 12.598], [7.573, 5.504, 14.078], [8.984, 1.929, 19.386], [6.983, 9.247, 15.875], [2.05, 2.581, 15.864], [2.238, 0.162, 11.822], [4.647, 4.564, 14.276], [5.87, 4.969, 12.92], [10.077, 4.809, 15.09], [1.43, 8.753, 16.053], [7.606, 7.498, 14.813], [0.561, 6.927, 15.521], [2.749, 9.42, 17.105], [0.403, 0.68, 12.541]]}, "run_times": ["melt and quench of 2 cells with the learned potential PET-MAD, 64 runs (166 atoms): 2,977 to 4,756 s each on 4 vCPUs (AMD EPYC, Intel Xeon).", "r²SCAN relaxation, 128 runs (166 atoms): 106 to 1,069 s each on 16 vCPUs (AMD EPYC, Intel Xeon).", "HSE06 single point, 4 runs (166 atoms): 467 to 502 s each on 16 vCPUs (AMD EPYC)."]}